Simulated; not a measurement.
{"formula": "Ag2TcBr6", "space_group": "R-3", "property": "electric field gradients and quadrupole couplings", "method": {"name": "r²SCAN+rVV10", "program": "dft", "known_error": "In our tests on 74 crystals, none a known magnet or with a U, 83 quadrupole couplings lay typically 10% from the measured ones, but small ones can be far off, and in four salts with nearly degenerate d orbitals Fe's Mössbauer splittings were mostly 1.6 to 3 times too large."}, "notes": ["The gradients are for atoms at rest. Vzz is the tensor's principal value of largest size. A coupling is the size of eQVzz/h, for the isotope's tabulated quadrupole moment Q (Stone, IAEA, INDC(NDS)-0833, 2021).", "The gradients are those of the magnetic state, whose order, uneven filling of the orbitals or slight distortion can give a site a gradient or an asymmetry that the structure's symmetry forbids. Where it makes a site's atoms differ, the largest is given. An NQR line leaves out the hyperfine field of that order, which would split it.", "The remaining notes are on the crystal's structure and ground state.", "Without a U, the gap in r²SCAN+rVV10 of a compound with moments on an open d shell can be several times too narrow.", "r²SCAN+rVV10 can choose the wrong magnetic order, or give one to a crystal that really has none."], "caution": "The crystal's structure or ground state is in some doubt; see the notes after the results.", "structure": {"cell": {"a": 6.854, "c": 17.69}, "sites": [["Ag", "6c", 0, 0, 0.3045], ["Tc", "3a", 0, 0, 0], ["Br", "18f", 0.0324, 0.3139, 0.0833]], "relaxed_in": "r²SCAN+rVV10", "starting_structure": "a calculated one, made by putting other elements into a structure from the Materials Project or the Crystallography Open Database and relaxing it with the learned potential PET-OMat"}, "values": {"sites": {"Ag": {"Vzz_1e21_V_per_m2": 3.26, "asymmetry": 0.04}, "Tc": {"Vzz_1e21_V_per_m2": 0.24, "asymmetry": 0.49, "isotope": "99Tc", "quadrupole_coupling_size_MHz": 0.761, "highest_NQR_line_MHz": 0.124}, "Br": {"Vzz_1e21_V_per_m2": 26.4, "asymmetry": 0.31, "Vzz_axis": "towards a neighbouring Tc", "isotope": "79Br", "quadrupole_coupling_size_MHz": 197, "highest_NQR_line_MHz": 100}}}, "ground_state": {"method": "r²SCAN+rVV10", "program": "dft", "energy_above_hull_meV_per_atom": 0, "magnetic_order": "antiferromagnetic"}, "notes_on_the_results": {"notes": ["By Löwdin's projections, Br's p orbital along the axis of Vzz holds 1.62 electrons, and the two across it 1.87 each on average. These counts move charge from anions to cations, so they compare only between sites with like neighbours, and to about 0.03 electron. In our tests such counts followed large changes of a gradient, but not always those of about 10%.", "The remaining notes are on the crystal's structure and ground state.", "The crystal's relaxation moved far from the starting structure.", "A non-collinear magnetic order, of which none was calculated, is likely to be lower.", "In its magnetic order, a distortion shifts atoms by up to 0.01 Å, which is averaged out in the structure that is given."]}, "run_times": {"this_property": ["r²SCAN+rVV10 single point with electric field gradients (18 atoms, 108 k-points, spin-polarised): 88 s on 16 vCPUs (Intel Xeon).", "r²SCAN+rVV10 single point (18 atoms, 108 k-points, spin-polarised): 1.8 min on 16 vCPUs (Intel Xeon).", "Together these used 52 vCPU-minutes."]}}